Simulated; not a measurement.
{"material": "amorphous SiO₂/largely crystalline HfO₂ with an oxide layer of 75% Gd and 25% Mg", "family": "dipole layers between amorphous silica and largely crystalline hafnia", "design": {"dopant": "Gd", "codopant": "Mg", "share": 25}, "added_cations_1e14_per_cm2": {"Gd": 5.44, "Mg": 1.81}, "method": "Learned potentials made this structure. NEP89 quenched the two films, and PET-MAD relaxed them, and then, with every mass set to 25 u, melted the middle of the stack at 5000 K, held it at 3200 K for 4.5 ps, cooled it to 1400 K in 9 ps and then to 100 K, and relaxed it. r²SCAN in VASP at 420 eV (PAW, Γ point, dipole correction) then relaxed it for up to 12 steps, towards 0.12 eV/Å. Atoms tagged 0 stayed where the potentials put them, and those tagged 2 moved as one body. A threshold shift is the vacuum step of a blank, which is the same stack with a layer of HfO₂, less this stack's. The learned potential is poor for open 4f shells, so it melted Y in place of Gd, and only the DFT relaxation tells the two apart. There Gd is trivalent, with its 4f electrons held in the core, so their levels are left out of the gap. Our DFT code has no PAW file of Eu, Gd or Yb with 4f in the core, so VASP calculated these cells. The undoped ones are our DFT code's.", "check_against_measurements": "This method missed its check: for six elements, differences between mean shifts were 0.32 V off, where 0.25 was allowed and predicting no change gives 0.44. That supports a large change's direction, and not its size. The other quantities are unchecked. Measured with Gd alone, in other stacks: about −0.35 V from a cap of unknown dose, though +0.11 V without the gate's silicon overlayer (Caraveo-Frescas et al., Applied Physics Letters, 2012).", "limits": "There is no silicon channel, gate metal or fixed charge, and the layer was put at the interface by hand. The potentials have no explicit long-range electrostatics. PET-MAD's energies favour large dipoles more than r²SCAN's do, so it probably exaggerates differences between layers. The slab's free faces can set its gap. The melt's height is fixed by an assumed volume for each oxide, which the added thickness mostly repeats.", "note": "This is one small glass. Its step scatters from glass to glass by 0.6 to 1.2 V, depending on the layer, so only the mean of many is a prediction. A state's shares are of its weight inside VASP's PAW spheres, and another division would give other shares.", "zero_of_the_shifts": "The blank only adds HfO₂ to HfO₂, which should shift nothing, yet its vacuum step lies 0.26 ± 0.05 V from that of the stack with no layer, for an unknown cause. So the zero of these shifts is unsure by about that much, and those from the blank were mostly more negative than the measured ones.", "threshold_shift_of_all_cells_V": {"mean": -0.456, "standard_error": 0.075, "cells": 126, "mean_from_the_stack_with_no_layer": -0.186}, "r2SCAN": {"vacuum_step_hafnia_less_silica_eV": -1.284, "slab_gap_eV": 4.192, "highest_filled_state_shares": {"O": 0.89, "Si": 0.0, "Hf": 0.04, "Gd": 0.06, "Mg": 0.0}, "lowest_empty_state_shares": {"O": 0.14, "Si": 0.0, "Hf": 0.82, "Gd": 0.04, "Mg": 0.0}, "threshold_shift_V": -0.393, "largest_force_left_eV_per_angstrom": 0.098, "dopants": {"Gd": {"effective_coordination_number": 5.17, "oxygen_bond_angstrom": 2.276, "share_of_its_oxygens_on_Si": 0.38, "share_of_its_oxygens_on_Hf": 0.71}, "Mg": {"effective_coordination_number": 4.33, "oxygen_bond_angstrom": 1.978, "share_of_its_oxygens_on_Si": 0.33, "share_of_its_oxygens_on_Hf": 0.78}}, "Si_O_Si_bridges": 42, "oxygens_on_one_Si": 12, "O_O_bonds": 0}, "structure_from_the_learned_potentials": {"cell_angstrom": [10.5, 10.5, 29.0], "elements": "O O O O Si O O Si Si Si O O Si O O O O Si Si O O O O O Si Si O Si O O O O O Si Si Si O Si Si Si Si O O O O O O Si O O O O O O O O O O Si Si Si O O Si O O Si O O O Si O O O Hf O O Hf O O O Hf O O Hf O Hf Hf O O O O Hf Hf Hf O O O Hf Hf O O O O O O O Hf Hf Hf Hf O O Hf Hf O O O O Hf O O Hf Hf O Hf O Hf O O O Hf O O O O O O Hf O O O O O O Gd Gd O O O Mg O O O O Mg O Gd O Gd Gd Gd O", "tags": "0100101111100111011011101001101010000000011100100110101000010000011011102121121212222122211211122112222222111111122211111211211212121212222212111111111111111111111", "positions_angstrom": [[6.782, 2.084, 7.426], [9.214, 8.264, 10.714], [2.41, 1.189, 8.224], [6.141, 0.869, 5.187], [0.825, 5.807, 12.173], [6.708, 7.78, 6.455], [4.676, 7.809, 11.671], [10.418, 1.902, 11.016], [10.195, 4.856, 9.691], [4.659, 9.079, 12.681], [5.411, 5.208, 11.791], [4.824, 8.987, 5.308], [7.979, 6.825, 6.873], [5.396, 2.395, 11.828], [4.707, 6.267, 9.555], [8.827, 5.642, 10.067], [10.348, 5.186, 8.108], [2.422, 0.509, 9.687], [8.374, 7.188, 9.814], [9.706, 1.882, 7.829], [1.448, 1.328, 10.716], [5.615, 10.235, 12.03], [5.122, 8.49, 14.106], [5.014, 4.557, 7.624], [5.292, 0.969, 11.059], [10.426, 5.354, 6.493], [1.465, 5.712, 6.041], [4.587, 3.798, 11.621], [2.086, 9.456, 9.314], [2.702, 5.34, 8.319], [0.875, 5.528, 10.578], [10.083, 3.88, 5.936], [3.346, 3.642, 12.651], [9.359, 0.531, 8.663], [7.016, 2.098, 5.814], [4.957, 0.007, 5.915], [5.346, 5.989, 5.365], [6.513, 0.741, 8.283], [1.21, 9.049, 7.947], [5.143, 7.518, 5.975], [9.977, 2.309, 6.282], [6.886, 7.205, 10.454], [10.172, 3.325, 10.242], [2.203, 6.651, 12.52], [9.336, 6.486, 5.998], [7.905, 10.429, 8.302], [3.795, 0.701, 10.504], [2.366, 6.455, 7.192], [0.948, 1.643, 5.948], [3.159, 9.719, 12.892], [6.242, 1.1, 9.799], [7.331, 5.355, 7.062], [0.936, 4.606, 13.236], [8.602, 1.874, 5.474], [4.065, 3.752, 10.06], [1.222, 7.476, 7.737], [6.362, 3.542, 5.413], [3.753, 7.246, 6.838], [2.174, 0.802, 6.628], [5.459, 6.626, 10.924], [5.979, 4.816, 6.343], [10.334, 9.829, 8.222], [5.356, 10.391, 7.512], [4.13, 4.898, 8.94], [1.809, 9.721, 6.599], [10.053, 6.723, 12.572], [5.886, 0.725, 15.204], [3.577, 0.885, 5.807], [9.423, 0.871, 10.234], [7.145, 0.406, 14.303], [9.526, 8.242, 12.344], [8.545, 7.534, 8.193], [7.635, 5.655, 21.987], [7.332, 4.545, 18.561], [2.384, 6.774, 22.284], [9.381, 6.924, 20.163], [5.946, 6.954, 16.152], [9.386, 1.522, 22.285], [10.056, 4.707, 16.867], [7.633, 8.181, 21.795], [4.586, 4.499, 17.939], [4.134, 4.19, 23.384], [4.125, 2.934, 21.8], [5.884, 8.146, 23.746], [2.383, 1.525, 22.285], [1.822, 4.709, 15.733], [5.886, 6.772, 22.278], [4.133, 9.439, 23.382], [2.386, 5.34, 23.813], [9.398, 1.551, 20.226], [0.868, 9.834, 18.415], [0.631, 8.18, 21.797], [9.161, 5.533, 18.488], [4.237, 8.266, 15.927], [2.424, 0.45, 17.729], [5.887, 5.338, 23.807], [0.632, 2.931, 21.802], [2.412, 7.242, 15.114], [2.797, 5.285, 14.021], [5.885, 1.523, 22.283], [9.385, 2.895, 23.755], [2.381, 8.147, 23.753], [5.884, 0.087, 23.81], [2.385, 0.089, 23.811], [4.133, 0.408, 21.991], [7.633, 2.931, 21.799], [7.901, 1.394, 18.186], [0.548, 3.005, 16.134], [7.907, 2.8, 19.65], [7.632, 8.226, 19.697], [4.197, 8.31, 19.679], [2.888, 9.743, 16.264], [5.658, 9.875, 16.245], [0.634, 9.436, 23.382], [7.635, 9.435, 23.38], [9.385, 0.085, 23.812], [9.611, 7.047, 15.389], [7.746, 7.068, 18.049], [5.81, 6.847, 20.004], [5.826, 6.041, 17.938], [9.712, 1.679, 15.697], [7.635, 0.406, 21.993], [0.691, 6.41, 16.173], [9.538, 0.359, 17.684], [9.383, 8.144, 23.75], [0.499, 8.234, 19.59], [2.153, 2.114, 15.301], [7.636, 4.189, 23.38], [5.934, 2.04, 20.006], [9.383, 5.338, 23.809], [6.076, 9.393, 19.484], [0.635, 4.187, 23.386], [2.344, 1.91, 20.138], [5.883, 2.898, 23.751], [3.653, 10.044, 18.973], [0.635, 0.404, 21.992], [0.636, 5.653, 21.993], [2.383, 2.898, 23.757], [9.386, 6.772, 22.28], [4.126, 8.183, 21.797], [9.11, 9.394, 19.176], [4.133, 5.657, 21.992], [6.084, 1.915, 16.301], [3.86, 1.872, 17.815], [8.284, 8.639, 13.291], [5.766, 0.642, 18.182], [4.034, 3.133, 19.607], [4.545, 1.258, 14.431], [0.384, 6.912, 18.08], [8.997, 9.714, 16.221], [1.842, 8.372, 13.379], [4.481, 4.859, 14.808], [0.188, 9.275, 12.877], [9.647, 4.01, 19.601], [2.344, 7.476, 20.1], [0.53, 2.564, 19.845], [4.206, 7.443, 17.874], [4.297, 3.153, 16.027], [0.726, 1.911, 17.828], [9.215, 0.346, 14.009], [7.709, 8.142, 15.365], [2.73, 1.455, 13.3], [10.273, 1.778, 12.602]]}, "structure_after_r2SCAN": {"cell_angstrom": [10.5, 10.5, 29.0], "elements": "O O O O Si O O Si Si Si O O Si O O O O Si Si O O O O O Si Si O Si O O O O O Si Si Si O Si Si Si Si O O O O O O Si O O O O O O O O O O Si Si Si O O Si O O Si O O O Si O O O Hf O O Hf O O O Hf O O Hf O Hf Hf O O O O Hf Hf Hf O O O Hf Hf O O O O O O O Hf Hf Hf Hf O O Hf Hf O O O O Hf O O Hf Hf O Hf O Hf O O O Hf O O O O O O Hf O O O O O O Gd Gd O O O Mg O O O O Mg O Gd O Gd Gd Gd O", "tags": "0100101111100111011011101001101010000000011100100110101000010000011011102121121212222122211211122112222222111111122211111211211212121212222212111111111111111111111", "positions_angstrom": [[6.782, 2.084, 7.426], [9.208, 8.321, 10.673], [2.41, 1.189, 8.224], [6.141, 0.869, 5.187], [0.748, 5.902, 12.215], [6.708, 7.78, 6.455], [4.656, 7.837, 11.653], [10.47, 1.938, 10.972], [10.172, 4.88, 9.692], [4.674, 9.154, 12.607], [5.454, 5.245, 11.741], [4.824, 8.987, 5.308], [7.979, 6.825, 6.873], [5.358, 2.444, 11.826], [4.699, 6.283, 9.536], [8.802, 5.669, 10.058], [10.348, 5.186, 8.108], [2.451, 0.502, 9.673], [8.369, 7.223, 9.809], [9.706, 1.882, 7.829], [1.494, 1.363, 10.678], [5.663, 10.263, 11.942], [5.167, 8.641, 14.042], [5.014, 4.557, 7.624], [5.308, 1.028, 11.033], [10.426, 5.354, 6.493], [1.465, 5.712, 6.041], [4.585, 3.865, 11.62], [2.098, 9.45, 9.311], [2.702, 5.34, 8.319], [0.818, 5.532, 10.638], [10.083, 3.88, 5.936], [3.324, 3.788, 12.641], [9.359, 0.531, 8.663], [7.016, 2.098, 5.814], [4.957, 0.007, 5.915], [5.346, 5.989, 5.365], [6.513, 0.741, 8.283], [1.21, 9.049, 7.947], [5.143, 7.518, 5.975], [9.977, 2.309, 6.282], [6.878, 7.265, 10.433], [10.16, 3.338, 10.197], [2.126, 6.786, 12.463], [9.336, 6.486, 5.998], [7.905, 10.429, 8.302], [3.833, 0.722, 10.45], [2.366, 6.455, 7.192], [0.948, 1.643, 5.948], [3.184, 9.819, 12.807], [6.264, 1.19, 9.78], [7.331, 5.355, 7.062], [0.908, 4.78, 13.373], [8.602, 1.874, 5.474], [4.048, 3.768, 10.066], [1.222, 7.476, 7.737], [6.362, 3.542, 5.413], [3.753, 7.246, 6.838], [2.174, 0.802, 6.628], [5.459, 6.672, 10.893], [5.979, 4.816, 6.343], [10.334, 9.829, 8.222], [5.356, 10.391, 7.512], [4.13, 4.898, 8.94], [1.809, 9.721, 6.599], [9.962, 6.809, 12.564], [5.932, 0.961, 15.026], [3.577, 0.885, 5.807], [9.465, 0.876, 10.241], [7.176, 0.716, 14.08], [9.505, 8.351, 12.304], [8.545, 7.534, 8.193], [7.712, 6.079, 21.834], [7.425, 4.926, 18.454], [2.46, 7.198, 22.131], [9.456, 7.306, 20.013], [5.966, 7.198, 16.076], [9.462, 1.946, 22.132], [10.163, 5.02, 16.754], [7.71, 8.605, 21.642], [4.7, 4.84, 17.726], [4.21, 4.614, 23.231], [4.202, 3.358, 21.648], [5.96, 8.57, 23.594], [2.46, 1.949, 22.132], [2.031, 4.944, 15.746], [5.962, 7.196, 22.126], [4.209, 9.863, 23.229], [2.463, 5.764, 23.661], [9.475, 1.95, 20.084], [0.924, 10.191, 18.263], [0.707, 8.604, 21.645], [9.253, 5.9, 18.352], [4.289, 8.546, 15.844], [2.494, 0.802, 17.608], [5.963, 5.762, 23.655], [0.708, 3.355, 21.65], [2.509, 7.484, 15.032], [2.854, 5.523, 13.966], [5.961, 1.947, 22.131], [9.461, 3.319, 23.603], [2.458, 8.571, 23.6], [5.96, 0.511, 23.658], [2.461, 0.513, 23.659], [4.21, 0.832, 21.839], [7.71, 3.354, 21.647], [7.997, 1.812, 18.041], [0.625, 3.309, 15.994], [7.986, 3.19, 19.516], [7.721, 8.583, 19.55], [4.27, 8.682, 19.544], [2.965, 10.028, 16.2], [5.746, 10.131, 16.087], [0.71, 9.86, 23.23], [7.711, 9.859, 23.228], [9.461, 0.509, 23.659], [9.798, 7.384, 15.346], [7.84, 7.43, 17.886], [5.899, 7.213, 19.892], [5.905, 6.375, 17.858], [9.829, 1.909, 15.627], [7.711, 0.83, 21.841], [0.835, 6.666, 16.12], [9.608, 0.733, 17.562], [9.46, 8.568, 23.597], [0.575, 8.608, 19.449], [2.204, 2.33, 15.254], [7.712, 4.613, 23.227], [6.026, 2.427, 19.879], [9.46, 5.762, 23.657], [6.15, 9.707, 19.305], [0.711, 4.611, 23.234], [2.405, 2.286, 19.997], [5.959, 3.322, 23.599], [3.7, 10.404, 18.876], [0.711, 0.828, 21.84], [0.713, 6.077, 21.841], [2.459, 3.322, 23.604], [9.462, 7.196, 22.128], [4.202, 8.607, 21.645], [9.179, 9.77, 19.066], [4.21, 6.081, 21.84], [6.166, 2.183, 16.087], [3.95, 2.201, 17.686], [8.28, 8.808, 13.243], [5.867, 0.995, 18.032], [4.101, 3.538, 19.448], [4.544, 1.421, 14.307], [0.505, 7.236, 17.987], [8.969, 10.036, 16.174], [1.846, 8.521, 13.299], [4.599, 5.173, 14.581], [0.193, 9.377, 12.78], [9.724, 4.405, 19.471], [2.414, 7.848, 19.974], [0.602, 2.959, 19.698], [4.268, 7.763, 17.784], [4.369, 3.44, 15.838], [0.807, 2.284, 17.711], [9.258, 0.512, 13.96], [7.768, 8.339, 15.356], [2.666, 1.588, 13.22], [10.436, 1.898, 12.574]]}, "run_times": ["melt and quench of 2 cells with the learned potential PET-MAD, 64 runs (163 atoms): 2,871 to 4,697 s each on 4 vCPUs (AMD EPYC).", "r²SCAN relaxation in VASP, 126 runs (163 atoms): 988 to 4,144 s each on 16 vCPUs (AMD EPYC, Intel Xeon).", "HSE06 single point in VASP, 4 runs (163 atoms): 1,244 to 1,640 s each on 16 vCPUs (AMD EPYC, Intel Xeon)."]}